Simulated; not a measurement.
{"property": "adsorption energy", "adsorbate": "AlHMe2", "adsorbate_name": "hydridodimethylaluminium", "adsorbate_formula": "C2H7Al", "surface": "bare Cu(111)", "series": ["Adsorption of compounds of Al on bare Cu(111), changing the ligands", "Adsorption of AlHMe2 on the close-packed faces of bare metals, changing the metal", "Adsorption of AlHMe2 on the metals, nitrides and oxides that meet in selective deposition, changing the surface"], "definition": "The energy of the slab with one adsorbate, less those of the relaxed clean slab and the free adsorbate, so that a negative one means binding. It has no zero-point, thermal or spin–orbit term.", "method": "Plane-wave PAW DFT, with a dipole correction and Gaussian smearing of 0.2 eV, extrapolated to none. r²SCAN+rVV10 relaxed the slabs at a cutoff of 570 eV with a shifted 2×2 mesh, and their energies are single points with a shifted 4×4 mesh. rev-vdW-DF2 and vdW-DF2 each relaxed the lowest structure and its references again, with no search of its own (so a looser form may be lower in it) and with the slab scaled to its own lattice, at 510 eV (570 for vdW-DF2). The free adsorbate is in a box, at Γ with 0.01 eV of smearing, relaxed from a conformer that the learned potential OrbMol chose. The DFT code's cutoffs are the middle of a smooth edge, and its single points have its search for lower electronic states. The slab's runs have no spin.", "slab": "The slab was cut from the bulk crystal, with 4 atomic layers. The lowest 2 are held at the bulk's places. Its cell has 64 Cu, and one adsorbate on one side, which is 1.14 per nm².", "search": "The learned potential PET-MAD with D3 and another learned potential proposed poses from 240 starts and 48 further moves. DFT took a few steps in 8 trials, and went on to relax 4. The search was for the whole molecule, and didn't look for its reactions, whose products may lie much lower. Starts were put in contact, so a barrier may lie between the gas and a structure here.", "known_errors": "Against 16 measured energies of NH₃ and small organic molecules on Cu, Ag, Au and Pt, r²SCAN+rVV10 failed our check. It missed them by 0.22 eV on average (31% of their mean), always binding too strongly, and changes between like cases by 0.22 eV (42%). The other methods' errors in the energies were 11% in rev-vdW-DF2, 34% in vdW-DF2 and 55% in RPBE (4 cases). None of those adsorbates had Al. Against the RPA on its own structures, on Cu, Ru, Mo and TiN, r²SCAN+rVV10 bound molecules more strongly by 0.42 eV on average (44%, in 38 cases), and atoms and radicals by 0.45 eV (12%, in 17). rev-vdW-DF2 did so by 21% and 13%. In 70 random cases, two searches that were at least as thorough as this one differed by over 0.05 eV in five (by up to 1.2 eV, or about 50%), and in a sixth only one of them found a minimum with the molecule whole. So a lower structure is missed in a few per cent or more. In 25 cases, 1.3 to 2 times the area moved the energy by 0.02 eV on average (1%), and 0.19 at most. On ten metallic faces two more held layers moved CO's and O's energies by 0.06 eV on average (2%), and by 0.13 at most.", "notes": ["The energies count from a single molecule, but its vapour can be largely dimers or larger clusters, from which it would bind less strongly."], "adsorption_energy_eV": {"r²SCAN+rVV10": -1.75, "rev-vdW-DF2": -1.41, "vdW-DF2": -0.78}, "agreement": "The 3 functionals agree on the sign. They span 0.97 eV, or 55% of r²SCAN+rVV10's value.", "log10_of_the_desorption_rate_per_s": {"about": "Only an estimate, which takes the binding energy for the barrier. Its prefactor of 1e16 per second is assumed, and could be off by two or three powers of ten. Each 0.1 eV of error in the energy is about another, and r²SCAN+rVV10 mostly binds too strongly, so the true rate is probably higher, and may lie outside the range. A reaction may come first.", "150 °C": {"r²SCAN+rVV10": -5, "range_over_the_functionals": [-5, 7]}, "300 °C": {"r²SCAN+rVV10": 1, "range_over_the_functionals": [1, 9]}}, "in_r²SCAN+rVV10": {"geometry": {"about": "A bond here is a distance within 0.4 Å of the sum of two covalent radii, or 0.3 Å with H.", "binding": "1 of its H is bonded to 1 Cu of the surface; its Al is bonded to 3 Cu of the surface.", "bonds_to_the_surface": {"adsorbate H (which had bonds to 1 Al) to surface Cu": {"ang": [1.59], "bond_index_ICOBI": [0.17]}, "adsorbate Al (which had bonds to 2 C and 1 H) to surface Cu": {"ang": [2.49, 2.64, 2.66], "bond_index_ICOBI": [0.22, 0.25, 0.22]}}, "height_of_its_lowest_Al_over_the_outermost_Cu_ang": 2.17, "its_most_changed_bonds_free_and_adsorbed_ang": {"Al–H": [[1.591, 1.841]], "Al–C": [[1.948, 1.97], [1.948, 1.97]]}, "angles_free_and_adsorbed_deg": {"at its bonded Al": [[118.6, 119.0, 122.4], [109.0, 109.2, 117.7]]}, "largest_move_in_the_slab_but_for_H_ang": {"Cu": 0.08}, "shortest_distance_to_its_periodic_images_ang": 4.95}, "parts_of_the_energy_eV": {"straining_the_slab": 0.03, "straining_the_adsorbate": 0.81, "between_its_periodic_images_without_the_slab": -0.01, "joining_the_two_in_those_shapes": -2.58}, "rVV10's_term_within_the_whole_eV": -0.37, "bader_charges_e": {"net_on_the_adsorbate's_atoms": 0.23, "at_its_closest_bonds_before_and_after": {"adsorbate H (which had bonds to 1 Al)": [-0.77, -0.51], "adsorbate Al (which had bonds to 2 C and 1 H)": [2.32, 2.23], "surface Cu": [-0.03, -0.09]}}, "dipole_of_the_free_adsorbate_debye": 0.69, "work_function_clean_and_covered_eV": [4.93, 4.72], "d_band_centre_of_the_clean_site_from_the_fermi_level_eV": {"Cu": -2.6}, "structure": {"about": "In Å, from the slab's nearest atom, with z along the outward normal.", "cell_ang": [[10.07, 0.0, 0.0], [-5.035, 8.721, 0.0], [0.0, 0.0, 27.0]], "adsorbate": ["Al -0.04 -1.36 2.09", "H 0.05 0.40 1.53", "C 1.62 -1.83 3.04", "H 2.55 -1.45 2.58", "H 1.73 -2.91 3.15", "H 1.56 -1.40 4.05", "C -1.74 -1.64 3.04", "H -2.02 -2.70 3.07", "H -1.61 -1.31 4.08", "H -2.59 -1.09 2.63"], "nearest_atoms_of_the_slab": ["Cu 0.00 0.00 0.00", "Cu -1.26 -2.23 -0.08", "Cu 1.25 -2.23 -0.07", "Cu 1.27 2.17 -0.07", "Cu -1.27 2.17 -0.08", "Cu -2.54 -0.03 -0.09", "Cu 2.54 -0.03 -0.09", "Cu 3.78 -2.21 -0.08", "Cu -3.78 -2.21 -0.08", "Cu -2.52 -4.39 -0.08", "Cu 2.51 -4.39 -0.08", "Cu 0.00 -4.39 -0.06", "Cu -5.04 -0.03 -0.08", "Cu 1.26 0.69 -2.10", "Cu -1.24 0.69 -2.10"]}}, "as_the_other_functionals_relaxed_it": {"rev-vdW-DF2": {"lattice_longer_by_percent": 1.3, "bond_from_its_H_to_Cu_ang": 1.61}, "vdW-DF2": {"lattice_longer_by_percent": 5.4, "bond_from_its_H_to_Cu_ang": 1.66}}, "orbital_levels_from_the_vacuum_eV": {"about": "An empty level within 1.2 eV of the vacuum is left out.", "r²SCAN+rVV10": {"free_adsorbate": {"highest_filled": -6.74, "lowest_empty": -1.21}}}, "runs_below": "They are those on the slab with its adsorbate, and any that ran out of memory. The references' had like inputs, and are left out with their warnings. The first steps were stopped after six on purpose, which the DFT code can call a failure.", "run_times": ["relaxations with a learned potential, and not DFT (74 atoms): 27 s on one shared H100.", "search for poses with the learned potential PET-MAD-S 1.6.0 and D3 (74 atoms): 957 s on 16 vCPUs (AMD EPYC).", "r²SCAN+rVV10 first steps from several poses in the DFT code, 2 runs (74 atoms): 674 to 1,092 s each on 8 vCPUs (AMD EPYC, Intel Xeon).", "r²SCAN+rVV10 relaxation, 4 runs (74 atoms): 109 to 724 s each on 8 vCPUs (AMD EPYC).", "r²SCAN+rVV10 single point (74 atoms): 705 s on 16 vCPUs (AMD EPYC).", "rev-vdW-DF2 relaxation (74 atoms): 236 s on 8 vCPUs (AMD EPYC).", "rev-vdW-DF2 single point (74 atoms): 117 s on 16 vCPUs (AMD EPYC).", "vdW-DF2 relaxation (74 atoms): 418 s on 8 vCPUs (AMD EPYC).", "vdW-DF2 single point (74 atoms): 119 s on 16 vCPUs (AMD EPYC)."]}